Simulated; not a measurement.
{"formula": "MgPdAu", "space_group": "P6_3/mmc", "property": "relaxed structure and formation energy", "method": {"name": "r²SCAN", "program": "dft", "known_error": "On alloys and other crystals with few anions or none in our tests, it missed measured formation enthalpies by 0.05 eV per atom and volumes by 1.5% on average. Its competing phases and elements may have used any of our builds. Put on one zero, their energies agreed within 0.13 meV per atom in nine of ten, but about one magnetic run in fifty ended in another state."}, "notes": ["A learned potential took the relaxation's first steps, and DFT finished it. No distortion of lower symmetry was looked for, except any that an order of spins or orbitals brings, so the crystal may be unstable against one.", "The values with spin–orbit coupling rest on a further run, with no atom moved. All the others leave it out.", "The hull is built from a list of measured and predicted phases of these elements, in the same method. Most of those were relaxed by a learned potential and then loosely by DFT, which in a few left the potential's cell as it was.", "In our tests the cohesive energies of 22 transition metals missed by 0.4 eV per atom on average, and a compound carries its elements' errors in proportion.", "The states at the Fermi level are averaged over about 0.1 eV.", "The formation energy is relative to hcp Mg, fcc Pd (ferromagnetic in r²SCAN, unlike the real metal; the moments lower that metal by about 10 meV per Pd atom) and fcc Au."], "structure": {"cell": {"a": 4.514, "c": 5.582}, "sites": [["Mg", "2c", "1/3", "2/3", 0.25], ["Pd", "2a", 0, 0, 0], ["Au", "2d", "1/3", "2/3", 0.75]], "relaxed_in": "r²SCAN", "before_relaxation": {"source": "a calculated one from the Alexandria database", "space_group": "P6_3/mmc", "cell": {"a": 4.567, "c": 5.61}, "sites": [["Mg", "2c", "1/3", "2/3", 0.25], ["Pd", "2a", 0, 0, 0], ["Au", "2d", "1/3", "2/3", 0.75]]}}, "values": {"formation_energy_eV_per_atom": -0.548, "energy_above_hull_meV_per_atom": 49, "cohesive_energy_eV_per_atom": 3.63, "band_gap_eV": 0.0, "states_at_fermi_level_per_eV_per_atom": 0.29, "unenhanced_sommerfeld_coefficient_mJ_per_K2_per_mol_of_atoms": 0.69, "density_g_per_cm3": 11.05, "volume_Å3_per_atom": 16.42, "magnetic_order": "none", "formation_energy_with_spin_orbit_eV_per_atom": -0.552, "band_gap_with_spin_orbit_eV": 0.0, "states_at_fermi_level_with_spin_orbit_per_eV_per_atom": 0.29, "dimensions_of_bonding": 3, "is_polar": false, "nearest_neighbours_Å": {"Mg–Au": 2.61, "Pd–Pd": 2.79}, "neighbours": {"Mg": "5 Au (3 at 2.61 and 2 at 2.79 Å) and 6 Pd at 2.96 Å", "Pd": "2 Pd at 2.79 Å, 6 Mg at 2.96 Å and 6 Au at 2.96 Å", "Au": "5 Mg (3 at 2.61 and 2 at 2.79 Å) and 6 Pd at 2.96 Å"}, "shortest_distances_of_other_pairs_Å": {"Mg–Mg": 3.82, "Au–Au": 3.82}, "lowest_mixture_of_other_formulas": [{"formula": "MgPdAu2", "space_group": "P4/mmm", "share_of_atoms": 0.667, "formation_energy_eV_per_atom": -0.536, "structure_is_from": "Alexandria"}, {"formula": "MgPd", "space_group": "Pm-3m", "share_of_atoms": 0.333, "formation_energy_eV_per_atom": -0.717, "structure_is_from": "the Materials Project"}], "energy_above_that_mixture_meV_per_atom": 49}, "notes_on_the_results": {"notes": ["Another structure of this formula, one from OQMD in space group Cm, lies 36 meV per atom below the crystal. That structure has a formation energy of −0.583 eV per atom and 16.3 Å³ per atom, and is listed with 6 atoms in its primitive cell. On its own mesh of k-points, that structure's gap is zero in r²SCAN.", "No lower state came from starting with parallel spins."]}, "run_times": {"relaxation_and_ground_state": ["The learned potential PET-MAD, first guess at the structure, which DFT may not use (6 atoms): 13 s on 4 vCPUs (AMD EPYC).", "r²SCAN single point, 5 runs (6 atoms): from 8 s (100 k-points, spin-polarised) to 15 s (448 k-points, spin-polarised, light settings) on 4 vCPUs (Intel Xeon), summing to 53 s.", "r²SCAN relaxation (6 atoms, 448 k-points, 5 steps): 13 s on 4 vCPUs (Intel Xeon).", "r²SCAN relaxation (6 atoms, 1,089 k-points, 4 steps): 7 s on 16 vCPUs (Intel Xeon).", "r²SCAN single point with band energies (6 atoms, 567 k-points, bands at 201 k-points): 14 s on 4 vCPUs (Intel Xeon).", "r²SCAN single point with density of states (6 atoms, 294 k-points, 2,352-point k-mesh for the density of states): 12 s on 4 vCPUs (Intel Xeon).", "r²SCAN+SOC single point with density of states (6 atoms, 294 k-points, 2,352-point k-mesh for the density of states): 16 s on 16 vCPUs (Intel Xeon).", "Together these used 13 vCPU-minutes."]}}